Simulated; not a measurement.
{"formula": "Mg3Ag2Ga4Al2", "space_group": "P-3m1", "property": "relaxed structure and formation energy", "method": {"name": "r²SCAN", "program": "dft", "known_error": "On alloys and other crystals with few anions or none in our tests, it missed measured formation enthalpies by 0.05 eV per atom and volumes by 1.5% on average. Its competing phases and elements may have used any of our builds. Put on one zero, their energies agreed within 0.13 meV per atom in nine of ten, but about one magnetic run in fifty ended in another state."}, "notes": ["A learned potential took the relaxation's first steps, and DFT finished it. No distortion of lower symmetry was looked for, except any that an order of spins or orbitals brings, so the crystal may be unstable against one.", "The hull is built from a list of measured and predicted phases of these elements, in the same method. Most of those were relaxed by a learned potential and then loosely by DFT, which in a few left the potential's cell as it was.", "In our tests the cohesive energies of 22 transition metals missed by 0.4 eV per atom on average, and a compound carries its elements' errors in proportion.", "The states at the Fermi level are averaged over about 0.1 eV.", "A label such as Mg1 counts that element's sites, in the structure's order.", "Our list of phases has no other structure of this formula, so none was compared."], "values": {"formation_energy_eV_per_atom": -0.083, "energy_above_hull_meV_per_atom": 56, "cohesive_energy_eV_per_atom": 2.76, "band_gap_eV": 0.0, "states_at_fermi_level_per_eV_per_atom": 0.21, "unenhanced_sommerfeld_coefficient_mJ_per_K2_per_mol_of_atoms": 0.49, "density_g_per_cm3": 5.0, "volume_Å3_per_atom": 18.75, "magnetic_order": "none", "dimensions_of_bonding": 3, "is_polar": false, "nearest_neighbours_Å": {"Ag–Ga": 2.58, "Ga–Al": 2.61, "Mg–Ga": 2.82}, "neighbours": {"Mg1": "6 Ga at 2.82 Å, 6 Ag at 3.10 Å and 2 Mg at 3.24 Å", "Mg2": "6 Ga (3 at 2.83 and 3 at 3.22 Å), 3 Ag at 2.91 Å, 1 Mg at 3.24 Å and 3 Al at 3.27 Å", "Ag": "5 Ga (3 at 2.58, 1 at 2.72 and 1 at 3.04 Å) and 6 Mg (3 at 2.91 and 3 at 3.10 Å)", "Ga1": "4 Al (1 at 2.61 and 3 at 2.65 Å), 1 Ag at 2.72 Å and 3 Mg at 2.83 Å", "Ga2": "4 Ag (3 at 2.58 and 1 at 3.04 Å) and 6 Mg (3 at 2.82 and 3 at 3.22 Å)", "Al": "4 Ga (1 at 2.61 and 3 at 2.65 Å), 3 Al at 3.11 Å and 3 Mg at 3.27 Å"}, "shortest_distances_of_other_pairs_Å": {"Ga–Ga": 3.55}, "lowest_mixture_of_other_formulas": [{"formula": "MgGa2", "space_group": "P6_3/mmc", "share_of_atoms": 0.545, "formation_energy_eV_per_atom": -0.149, "structure_is_from": "the Materials Project"}, {"formula": "MgAg2Al", "space_group": "Fm-3m", "share_of_atoms": 0.364, "formation_energy_eV_per_atom": -0.158, "structure_is_from": "the Materials Project"}, {"formula": "Al", "share_of_atoms": 0.091}], "energy_above_that_mixture_meV_per_atom": 56}, "structure": {"cell": {"a": 4.375, "c": 12.443}, "sites": [["Mg", "1a", 0, 0, 0], ["Mg", "2c", 0, 0, 0.2603], ["Ag", "2d", "1/3", "2/3", 0.1438], ["Ga", "2d", "1/3", "2/3", 0.3626], ["Ga", "2d", "1/3", "2/3", 0.8997], ["Al", "2d", "1/3", "2/3", 0.5727]], "relaxed_in": "r²SCAN", "before_relaxation": {"source": "a calculated one from the Alexandria database", "space_group": "P-3m1", "cell": {"a": 4.471, "c": 12.29}, "sites": [["Mg", "1a", 0, 0, 0], ["Mg", "2c", 0, 0, 0.2646], ["Ag", "2d", "1/3", "2/3", 0.1405], ["Ga", "2d", "1/3", "2/3", 0.3649], ["Ga", "2d", "1/3", "2/3", 0.8929], ["Al", "2d", "1/3", "2/3", 0.5782]]}}, "notes_on_the_results": {"notes": ["The formation energy is relative to hcp Mg, fcc Ag, α-Ga and fcc Al.", "No moments survive from a start with parallel spins."]}, "run_times": {"relaxation_and_ground_state": ["The learned potential PET-MAD, first guess at the structure, which DFT may not use (11 atoms): 11 s on 4 vCPUs (AMD EPYC).", "r²SCAN single point, 4 runs (11 atoms): from 7 s (192 k-points, light settings) to 13 s (192 k-points, spin-polarised, light settings) on 4 vCPUs (AMD EPYC), summing to 44 s.", "r²SCAN relaxation, 2 runs (11 atoms): 10 s (225 k-points, 6 steps) and 10 s (484 k-points, 3 steps) on 16 vCPUs (AMD EPYC).", "r²SCAN single point with band energies (11 atoms, 243 k-points, bands at 139 k-points): 11 s on 16 vCPUs (AMD EPYC).", "Together these used 12 vCPU-minutes."]}}